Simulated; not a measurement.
{"formula": "KLaTe2", "space_group": "R-3m", "property": "point defect", "of": {"defect": "Ba on K's site"}, "method": {"name": "HSE06 supercell at one k-point, with the atoms held where r²SCAN+rVV10 left them after a search in PBEsol, and corrected for its size", "program": "VASP 6.6.1, with our DFT code for the band gap and the permittivities, and pydefect 0.10.1 for the correction"}, "notes": ["Charges from +1 to −1 were calculated, in a supercell of 48 atoms whose images lie 12.7 Å apart. There, at one mean-value k-point, away from Γ, VASP relaxed nine defect structures with PBEsol, and then, with r²SCAN+rVV10, the best at each charge that the defect held. A relaxation stops, often at its first step in the second functional, once it is predicted to gain under 4 meV more in the first or 8 meV in the second, and that gain is counted. One that runs out of steps may have up to 50 meV left. The size correction (after Kumagai and Oba) uses a static permittivity of 7.5 to 13.7 by axis.", "Only the nearest neighbours are listed, so longer bonds may be left out.", "A shallow level's depth isn't the hybrid's own, since the model takes its mass and permittivity from the study in r²SCAN.", "The remaining notes are on the crystal's structure and ground state.", "The gap in r²SCAN+rVV10 is typically 20 to 30% too narrow, by our tests.", "With spin–orbit coupling a gap in r²SCAN+rVV10 is usually too narrow, so it needn't be nearer the real one than the gap without."], "caution": "Some of these results are doubtful; see the notes after them.", "structure": {"cell": {"a": 4.686, "c": 24.219}, "sites": [["K", "3a", 0, 0, 0], ["La", "3b", 0, 0, 0.5], ["Te", "6c", 0, 0, 0.2402]], "relaxed_in": "r²SCAN+rVV10", "starting_structure": "a measured one from the Crystallography Open Database"}, "values": {"host_band_gap_eV": 2.2, "stable_charges": [1, 0], "transition_levels": [{"charges": "+1/0", "above_valence_band_eV": 2.14, "below_conduction_band_eV": 0.06, "kind": "shallow donor"}]}, "ground_state": {"method": "r²SCAN+rVV10", "program": "our DFT code", "energy_above_hull_meV_per_atom": 0, "magnetic_order": "none"}, "notes_on_the_results": {"notes": ["VASP then ran HSE06 on two of the defect's structures and on the perfect cell, with the atoms held. Those are the states that were stable in r²SCAN or might become so, and the hybrid hasn't tested any other charge. The valence-band top is the perfect cell's highest level, moved by r²SCAN's step from its k-point to the true top, and the gap of 2.2 eV is HSE06's by our DFT code. These values leave out spin–orbit coupling, which narrows the ground state's gap by 0.25 eV.", "As the Fermi level rises through the gap, the defect's charge goes from +1 to 0. (+1/0) is shallow: no deeper state of its electron was found, and a hydrogen-like model with a calculated band mass of 0.55 free-electron masses binds it by roughly 0.06 eV. No negative state was found to be stable in the gap.", "Counting from the valence-band top, the study from r²SCAN+rVV10's energies, in the same gap, has (+1/0) shallow, about 0.06 eV from the conduction-band bottom by a hydrogen-like model.", "At a charge of +1, it has 6 Te at 3.50 Å, where K had 6 Te at 3.52 Å.", "In HSE06 some of the charge is in a band at a charge of 0, so that state is left out.", "Much of the conduction-band bottom lies on La, whose 4f levels r²SCAN+rVV10 misplaces, so the defect's levels are less sure than usual. At a charge of −1 the extra electrons spread widely from each of the search's usual starting structures that settled in PBEsol, whose conduction band lies too low. So three distorted starting structures were relaxed again at a k-point where that band lies 0.28 eV higher. None gave a settled structure with those electrons localised in the gap. A DX centre isn't ruled out.", "These further numbers aren't settled. A state at a charge of 0 isn't counted, since some of the charge is in a band. If it is counted, then by HSE06's own states, at +1 and 0, (+1/0) lies 0.15 eV below the conduction-band bottom. The energy of so spread an electron depends on the cell. At its one k-point, the perfect crystal's lowest empty level lies 0.13 eV above the conduction-band bottom, and the electron gains up to 0.07 eV by exchange with itself."], "on_the_method": {"known_error": "Twenty donors' levels were 0.13 eV from measured ones on average, but the eight deeper than 0.1 eV were 0.3 off and the worst 1.2."}}, "run_times": {"this_property": ["Our DFT code, r²SCAN single point, 2 runs (4 atoms): 5 s (64 k-points) and 7 s (256 k-points) on 4 vCPUs (AMD EPYC).", "Our DFT code, r²SCAN single point with band energies, 2 runs (4 atoms, 64 k-points): 5 s (bands at 13 k-points) and 7 s (bands at 48 k-points) on 4 vCPUs (AMD EPYC).", "Our DFT code, HSE06 single point with band energies (4 atoms, 64 k-points, bands at 1 k-point): 24 s on 16 vCPUs (AMD EPYC).", "Our DFT code, r²SCAN single point with band energies (4 atoms, 108 k-points, bands at 4 k-points): 6 s on 4 vCPUs (AMD EPYC).", "Our DFT code, r²SCAN DFPT Γ-point phonons, permittivity and Born charges with their ground state (4 atoms, 108 k-points, further k-points of its own for the field's response): 29 s on 4 vCPUs (AMD EPYC).", "pydefect, finite-size charge corrections, 9 runs: 2 to 3 s each on 4 vCPUs, summing to 19 s.", "Its runs, timed or not, include those on the perfect crystal, and the semilocal search for the defect's structures."]}}